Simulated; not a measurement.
{"formula": "ZrPtSi", "space_group": "Pnma", "property": "dilute substitutional solute", "of": {"solute": "Cu"}, "method": {"name": "r²SCAN supercell, relaxed in a fixed cell and corrected for its strain", "program": "dft", "known_error": "In pure non-magnetic metals, plain r²SCAN missed 22 measured heats of solution by 0.13 eV on average and up to 0.5, 32 changes of volume by 0.6 Å³ and up to 3.8, with transition metals' the worst, and 18 bindings with a vacancy by 0.07 eV and up to 0.2, and all three heats at saturation were 0.3 to 0.7 eV too high; no compound was checked."}, "notes": ["One atom of Cu took the place of one of Pt or Si or Zr in a supercell of 48 atoms that repeats every 10.1 Å, and the atoms were relaxed in the fixed cell. Each of three unlike sites was calculated.", "The values leave out spin–orbit coupling."], "structure": {"cell": {"a": 6.629, "b": 3.912, "c": 7.567}, "sites": [["Zr", "4c", 0.024, 0.25, 0.1781], ["Pt", "4c", 0.1453, 0.25, 0.5647], ["Si", "4c", 0.2641, 0.25, 0.8785]], "relaxed_in": "r²SCAN", "starting_structure": "a measured one from the Crystallography Open Database"}, "values": {"replaces": "Pt", "heat_of_solution_from_its_element_eV": 0.0, "chemical_potential_of_the_replaced_atom_for_that_heat_from_its_element_eV": -1.75, "heat_of_solution_at_saturation_eV": 0.17, "change_of_volume_Å3_per_solute_atom": -2.1}, "ground_state": {"method": "r²SCAN", "program": "dft", "energy_above_hull_meV_per_atom": 0, "magnetic_order": "none"}, "notes_on_the_results": {"notes": ["Its heat of solution on Pt is 0.00 eV, counted from fcc Cu (space group Fm-3m). That is for the growth of the host that favours the solute most, with a chemical potential, counted from the element at 0 K, of −1.75 eV for Pt, in equilibrium with solid ZrSi from the Materials Project. The heat would be 0.68 eV on Si and 1.25 eV on Zr, in the growth that favours each. So those differences needn't be site preferences. The Cu prefers the site of Pt to that of Zr by 1.63 eV where the host is grown poorest in Pt, the site of Pt to that of Si by 0.68 eV where it is poorest in Si, and the site of Pt to that of Zr by 0.88 eV where it is poorest in Zr. At saturation the heat on Pt is 0.17 eV, with chemical potentials, counted from the elements at 0 K, of −0.16 eV for Cu and −1.74 eV for Pt, in equilibrium with solid ZrCuSi from the Materials Project. The higher the heat at saturation, the less dissolves.", "With the Cu on Pt, relaxing moves the nearest atoms: 4 Si by 0.03 Å inwards on average; 2 Pt by 0.03 Å inwards; 2 Zr by 0.02 Å inwards. The Cu ends 0.04 Å off the site, and as nearest neighbours has 4 Si at 2.43 to 2.58 Å, 2 Pt at 2.88 Å and 2 Zr at 2.99 Å. By the cell's stress and the host's bulk modulus, each atom of Cu would shrink the crystal by 2.1 Å³, or 13% of a mean atom's volume. The Cu has next to no moment.", "On Si the Cu would change the volume by +0.5 Å³, and has 4 Pt at 2.53 to 2.63 Å and 5 Zr at 2.74 to 2.78 Å. On Zr it would change the volume by −3.8 Å³, and has 5 Si at 2.47 to 3.01 Å, 6 Pt at 2.79 to 3.43 Å and 2 Zr at 3.06 Å.", "No site between the atoms was calculated. Each cell was relaxed again after the Cu had been pushed 0.3 Å off its place, so that no symmetry could hold it. That gained no more than 0.02 eV. A lower form may still have been missed. Zero-point motion and the entropy of vibrations are left out."]}, "run_times": {"this_property": ["Choice of a supercell: 2 s on 16 vCPUs (AMD EPYC).", "r²SCAN single point, 9 runs: from 10 s (12 atoms, 864 k-points) to 2.6 min (48 atoms, 6×6×6 k-mesh) on 16 vCPUs (AMD EPYC), summing to 10 min.", "r²SCAN relaxation in a fixed cell, 9 runs (48 atoms, 3×3×3 k-mesh): from 32 s (4 steps) to 1.8 min (7 steps) on 16 vCPUs (AMD EPYC), summing to 7.8 min.", "Together these used 4.8 vCPU-hours.", "Its runs, timed or not, include those on the perfect crystal, but not any shared ones behind its elements' energies and its competing phases."]}}